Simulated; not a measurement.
{"formula": "WRu3", "space_group": "Pm-3m", "property": "Bader charges", "method": {"name": "r²SCAN, with Bader's analysis of the density", "program": "our DFT code", "known_error": "In our tests on over 100 crystals, our DFT code's and VASP's mean charges of an element differed by 0.01 e in the median, and by about 0.3 e at most, in perchlorates, where our DFT code's match a calculation with all the electrons."}, "notes": ["A Bader charge is not an oxidation state: in a salt it's usually smaller, and in an alloy it also counts how the atoms share the space.", "Our own script averages the atoms' charges, and gives any maximum of the density on a bond between two like atoms of a non-metal or metalloid to those atoms.", "Electrons between the atoms, as in an electride, count as an atom's unless the density has a maximum there.", "The values leave out spin–orbit coupling."], "caution": "The crystal's structure or ground state is in some doubt; see the notes after the results.", "structure": {"cell": {"a": 3.833}, "sites": [["W", "1a", 0, 0, 0], ["Ru", "3c", 0, 0.5, 0.5]], "relaxed_in": "r²SCAN", "starting_structure": "a calculated one from the Alexandria database"}, "values": {"mean_charges_e": {"W": 0.92, "Ru": -0.31}, "mean_basin_volumes_Å3": {"W": 13.2, "Ru": 14.4}}, "ground_state": {"method": "r²SCAN", "program": "our DFT code", "energy_above_hull_meV_per_atom": 38, "magnetic_order": "none"}, "notes_on_the_results": {"notes": ["The remaining notes are on the crystal's structure and ground state.", "The crystal lies 38 meV per atom above another structure of this formula, one from the Materials Project in space group P6_3/mmc."]}, "run_times": {"this_property": ["Our DFT code, r²SCAN single point with Bader charges (4 atoms, 3,456 k-points): 11 s on 4 vCPUs (AMD EPYC)."]}}